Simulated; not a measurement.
{"molecule": "Fe(PF3)2", "what": "The cross section and rate for the ionisation of bis(trifluorophosphine)iron by electrons, with its polarisability, in the gas", "formula": "F6FeP2", "ligands": {"PF3": "trifluorophosphine"}, "about": "Each species is calculated as one molecule in vacuum, in its lowest form found. Molecules are chosen to fill series, and some have never been made.", "series": ["The ions of M(PF3)2, in the gas", "The ions of FeL2 (L neutral), in the gas", "The ions of Fe(PF3)ₙ, in the gas"], "method": {"structure": "The lowest form found of the neutral, a triplet, from starts that the learned potential OrbMol-v2 proposed. It was relaxed in ωB97X-D3(BJ), in PySCF.", "cross_section": "The binary-encounter-Bethe (BEB) model of Kim and Rudd (Phys. Rev. A 50, 3954), a formula with no fitted constant, on the binding and kinetic energies of Hartree–Fock orbitals from PySCF 2.15.1. Those are in def2-TZVP. The highest level is moved to ωB97M-V's vertical ionisation energy, as is any that lies above that, and the others keep Hartree–Fock's energies, which are often too deep. The rates depend strongly on those levels, so they're rougher than the peak. It's the total over all the ions that a collision gives, but leaves out excitation followed by autoionisation. Orbitals of like energies are listed together. Atoms beyond Ne have that basis uncontracted, and SBKJC core potentials, after Huo and Kim (Chem. Phys. Lett. 319, 576). Ionisation from those cores is left out.", "on_G₀W₀'s_levels": "The same sum, on ωB97X-D3(BJ)'s orbitals in that basis, with their binding energies from PySCF's G₀W₀ (density-fitted, by analytic continuation), and with no level moved. Each estimates a band of the photoelectron spectrum, without spin–orbit coupling, though beyond about 20 eV a real band often breaks up into satellites. Levels that DFT puts deeper than 40 eV only keep DFT's energies, and are marked so. A level's make-up is Löwdin's, in the free atoms' orbitals. Each spin has levels of its own, which only roughly stand for the ion's multiplets.", "dipole_and_polarisability": "ωB97M-V without its VV10 term, in PySCF, with all electrons in x2c-TZVPPall and diffuse functions. The polarisability is the electronic part alone, from the dipole in small static fields."}, "checks_against_measurements": ["On 1 measured peak cross section of a transition metal's compound, BEB on Hartree–Fock's levels is off by 0.30 Å² (2.0%), but that is too few to judge. BEB on G₀W₀'s levels is off by 9.7%.", "The rates, and the cross sections away from the peak, aren't checked.", "On 23 measured first photoelectron bands of transition metals' compounds (mostly closed shells), G₀W₀ is off by a mean of 0.25 eV (2.6%) and at most 0.7 eV, which passes the limit of 5% that was set beforehand. Their deeper levels aren't checked.", "On 16 measured polarisabilities (of hydrides, halides, three metallocenes and OsO4), ωB97M-V is off by a mean of 0.31 Å³ (3.6%), which passes the limit of 6% that was set beforehand, as do its trends. It had no case like this one, so this counts as unchecked."], "doubts": ["Some of these results are doubtful; see the notes after them."], "vertical_ionisation_energy_eV": {"ωB97M-V": 7.38, "PBE0-D3(BJ)": 7.44, "r²SCAN-D4": 7.77, "B2GP-PLYP-D3(BJ)": 7.42}, "Hartree–Fock_orbitals_[binding_eV,kinetic_eV,electrons]": [[6.8, 39.2, 1, "moved to the ionisation energy"], [8.1, 52.4, 1], [11.5, 62.0, 1], [12.0, 148.2, 1], [14.1, 49.7, 1], [14.3, 61.4, 1], [16.3, 54.6, 1], [17.1, 188.5, 1], [17.7, 90.6, 5], [18.0, 107.4, 1], [18.1, 89.9, 6], [18.4, 161.0, 1], [18.8, 180.3, 2], [19.2, 116.7, 2], [19.3, 82.5, 5], [19.3, 93.8, 1], [19.6, 80.7, 1], [20.6, 92.8, 1], [20.8, 72.4, 4], [21.0, 66.9, 1], [21.1, 74.9, 5], [21.5, 67.6, 1], [24.7, 62.7, 3], [25.2, 56.5, 1], [44.0, 104.8, 8], [45.5, 92.8, 4], [69.7, 102.3, 3], [81.4, 105.2, 3], [111.1, 55.8, 1], [120.9, 56.7, 1], [716.3, 1013.4, 12]], "BEB_cross_section_Å²": {"8 eV": 0.0731, "10 eV": 0.471, "12 eV": 0.853, "15 eV": 1.46, "20 eV": 2.72, "30 eV": 6.51, "50 eV": 10.8, "70 eV": 12.6, "100 eV": 13.4, "200 eV": 12.2, "500 eV": 8.14, "1000 eV": 5.21}, "its_peak": {"eV": 110, "Å²": 13.4}, "BEB_rate_coefficient_for_Maxwellian_electrons_m³_per_s": {"kT = 2 eV": {"with_the_methods'_highest_and_lowest_ionisation_energies": [4.1e-16]}, "kT = 3 eV": {"with_the_methods'_highest_and_lowest_ionisation_energies": [2.3e-15]}, "kT = 5 eV": {"with_the_methods'_highest_and_lowest_ionisation_energies": [1.2e-14]}, "kT = 10 eV": {"with_the_methods'_highest_and_lowest_ionisation_energies": [6.7e-14]}}, "on_G₀W₀'s_levels": {"G₀W₀_levels_[binding_eV,kinetic_eV,electrons,make-up]": [[7.3, 144.7, 2, "86% Fe 3d"], [7.8, 114.1, 1, "69% Fe 3d"], [8.2, 120.5, 1, "49% Fe 3d, 20% P 3s"], [8.7, 166.6, 2, "94% Fe 3d"], [9.1, 157.7, 2, "86% Fe 3d"], [12.2, 59.3, 1, "35% F 2p, 28% P 3s"], [12.6, 101.0, 1, "44% Fe 3d, 27% F 2p"], [13.6, 58.2, 1, "49% F 2p"], [13.6, 67.0, 1, "46% F 2p"], [15.3, 92.9, 4, "100% F 2p"], [15.8, 89.3, 8, "97% F 2p"], [16.9, 81.7, 8, "98% F 2p"], [17.9, 67.0, 2, "78% F 2p"], [18.4, 61.4, 2, "72% F 2p"], [18.9, 74.8, 8, "82% F 2p"], [22.1, 62.1, 4, "56% F 2p, 25% P 3s"], [37.7, 105.5, 8, "88% F 2s"], [39.2, 90.3, 4, "76% F 2s"], [60.6, 102.2, 3, "99% Fe 3p", "DFT's"], [63.6, 103.3, 3, "99% Fe 3p", "DFT's"], [96.0, 55.5, 1, "98% Fe 3s", "DFT's"], [98.8, 55.9, 1, "98% Fe 3s", "DFT's"], [674.5, 1012.8, 12, "100% F 1s", "DFT's"]], "BEB_cross_section_Å²": {"8 eV": 0.0679, "10 eV": 0.515, "12 eV": 1.05, "15 eV": 1.93, "20 eV": 4.26, "30 eV": 9.1, "50 eV": 14.2, "70 eV": 16.2, "100 eV": 17.2, "200 eV": 15.6, "500 eV": 10.4, "1000 eV": 6.61}, "its_peak": {"eV": 108, "Å²": 17.2}, "BEB_rate_coefficient_for_Maxwellian_electrons_m³_per_s": {"kT = 2 eV": 5.8e-16, "kT = 3 eV": 3.3e-15, "kT = 5 eV": 1.8e-14, "kT = 10 eV": 9.5e-14}, "agreement": "Its first level, at 7.23 eV, is 2% below ωB97M-V's vertical ionisation energy. Its peak is 28% above that on Hartree–Fock's levels, and its rate at kT = 3 eV is 30% above theirs."}, "in_ωB97M-V": {"dipole_moment_D": 4.43, "mean_polarisability_Å³": 12.0}, "atoms_in_ωB97X-D3(BJ)_Å": "Fe 0.000 0.000 0.000; F 2.430 -1.857 -0.751; P 1.831 -0.935 0.375; F 2.127 -1.913 1.582; F 3.093 -0.018 0.576; F -0.332 2.007 -2.561; P 0.591 1.043 -1.712; F 1.137 0.206 -2.927; F 1.809 2.031 -1.583", "notes_on_the_results": {"doubts": ["Hartree–Fock's electronic state is only partly like DFT's, so the sum on its levels is rougher than usual.", "In the reference determinant of B2GP-PLYP-D3(BJ), Fe(PF3)2 is a mixture of spins (⟨S²⟩ is 2.62, against 2.00 for a pure triplet), which makes B2GP-PLYP-D3(BJ) less sure."]}, "run_times": ["ωB97X-D3(BJ) relaxations of a neutral species, with its vibrations, and its single points in four functionals and with spin–orbit coupling, and its ions at that structure, its Hartree–Fock orbitals and its dipole in small fields, in PySCF (9 atoms): 3,038 s on 8 vCPUs (AMD EPYC).", "ωB97X-D3(BJ) single points of a neutral and its cation, with the neutral's Hartree–Fock orbitals and G0W0 levels, in PySCF (9 atoms): 462 s on 8 vCPUs (AMD EPYC)."]}